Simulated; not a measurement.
{"formula": "SrCaCu2Ge2", "space_group": "P-3m1", "property": "magnetic moments under pressure", "method": {"name": "r²SCAN, from cells of slightly less and more volume with the shape and atoms relaxed, at 0 K", "program": "dft", "known_error": "In our tests of r²SCAN on three strongly magnetic metals, the net moment's fall with pressure was within 12% of the measured one in two of them, but three times too small in YFe₂, and in 29 crystals whose d ln m/d ln V was 1 or more, another meta-GGA found no magnetic order in half, and typically differed by a factor of two in the rest."}, "caution": "The crystal's structure or ground state is in some doubt; see the notes after the results.", "values": {"log_moment_slope_with_log_volume": -10.7, "hydrostatic_bulk_modulus_GPa": 54.2}, "structure": {"cell": {"a": 4.152, "c": 8.82}, "sites": [["Sr", "1a", 0, 0, 0], ["Ca", "1b", 0, 0, 0.5], ["Cu", "2d", "1/3", "2/3", 0.265], ["Ge", "2d", "1/3", "2/3", 0.739]], "relaxed_in": "r²SCAN", "starting_structure": "a calculated one from the Alexandria database"}, "ground_state": {"method": "r²SCAN", "program": "dft", "energy_above_hull_meV_per_atom": 27, "magnetic_order": "ferromagnetic", "kind_of_order_is_decided_in_this_method": false}, "notes_on_the_results": {"notes": ["With 2% less and more volume (steps of 0.02 in ln V), and the shape and atoms relaxed, in the same magnetic order, the pressure changes by +1.09 and −1.08 GPa, which is a bulk modulus of 54.2 GPa. Each 1% of volume changes a by 0.08% and c by 0.83%.", "The integral of the spin density's size, which is 0.09 μB per atom, changes by +19.20% when squeezed and by −23.57% when stretched, so d ln m/d ln V is −10.69. The net moment changes by +0.088 and −0.102 μB per formula unit.", "The remaining notes are on the crystal's structure and ground state.", "The magnetic order is undecided, since the lowest states are too close to rank with confidence. DFT often gives a metal weak moments that the real one lacks, so this one's may not be real."]}, "run_times": {"this_property": ["r²SCAN relaxation in a fixed cell, 7 runs (6 atoms, 882 k-points, spin-polarised): from 9 s (1 step) to 19 s (3 steps) on 16 vCPUs, summing to 97 s."]}}